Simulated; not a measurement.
{"formula": "HgB4O7", "space_group": "Pmn2_1", "property": "shifts of the vibrations at Γ with pressure", "method": {"name": "harmonic modes at Γ, from force constants by perturbation theory in r²SCAN, in cells with 2% less and more volume, with the shape and atoms relaxed", "program": "The DFT code, with our own scripts for the modes and their slopes", "known_error": "In our tests on 14 insulators without moments, half of 62 measured slopes, all under 10 cm⁻¹ per GPa, were met within 0.4, and nine in ten within 1.1."}, "notes": ["A Grüneisen parameter is −d ln ν/d ln V, and a slope is that times the frequency over the bulk modulus, both at zero pressure and 0 K.", "In our tests, two codes' Grüneisen parameters differed by up to 0.15 for lines above 170 cm⁻¹, and mostly by up to 0.4 for those from 90 to 150, and none under 90 was compared. For a line near 90 cm⁻¹ that pressure softens fast, they were −5.9 and −4.4.", "Polar modes are taken at their transverse frequencies.", "The values leave out spin–orbit coupling.", "The remaining notes are on the crystal's structure and ground state.", "The measured crystal that matches it was made under high pressure, and may be only metastable at normal pressure.", "A real form can lie above another if it is made at high pressure or temperature. DFT can also misrank two forms, as r²SCAN puts rutile above anatase, and hcp Co above bcc.", "The gap in r²SCAN is typically 20 to 30% too narrow, by our tests."], "structure": {"cell": {"a": 10.678, "b": 4.39, "c": 4.193}, "sites": [["Hg", "2a", 0, 0.1805, 0], ["B", "4b", 0.1204, 0.6734, 0.4933], ["B", "4b", 0.249, 0.8258, 0.9717], ["O", "2a", 0, 0.7742, 0.3846], ["O", "4b", 0.1343, 0.7287, 0.8321], ["O", "4b", 0.1398, 0.3535, 0.4192], ["O", "4b", 0.2227, 0.8646, 0.3283]], "relaxed_in": "r²SCAN", "starting_structure": "a measured one from the Crystallography Open Database"}, "values": {"highest_mode_slope_cm-1_per_GPa": 4.2, "highest_mode_gruneisen_parameter": 0.47, "least_gruneisen_parameter_of_modes_from_50_cm-1": 0.06, "modes": [{"frequency_cm-1": 57, "symmetry": "A1", "allowed_in": "Raman and infrared", "gruneisen_parameter": 1.0, "slope_cm-1_per_GPa": 0.4, "kinetic_energy_and_motion": "Hg 99%"}, {"frequency_cm-1": 64, "symmetry": "B2", "allowed_in": "Raman and infrared", "gruneisen_parameter": 2.1, "slope_cm-1_per_GPa": 0.9, "kinetic_energy_and_motion": "Hg 99%"}, {"frequency_cm-1": 91, "symmetry": "B2", "allowed_in": "Raman and infrared", "gruneisen_parameter": 0.9, "slope_cm-1_per_GPa": 0.6, "kinetic_energy_and_motion": "Hg 43%, O 42%, B 15%"}, {"frequency_cm-1": 95, "symmetry": "A2", "allowed_in": "Raman", "gruneisen_parameter": 1.4, "slope_cm-1_per_GPa": 0.9, "kinetic_energy_and_motion": "Hg 92%"}, {"frequency_cm-1": 100, "symmetry": "A1", "allowed_in": "Raman and infrared", "gruneisen_parameter": 1.9, "slope_cm-1_per_GPa": 1.4, "kinetic_energy_and_motion": "Hg 43%, O 43%"}, {"frequency_cm-1": 102, "symmetry": "B1", "allowed_in": "Raman and infrared", "gruneisen_parameter": 2.0, "slope_cm-1_per_GPa": 1.4, "kinetic_energy_and_motion": "O 54%, Hg 27%, B 19%"}, {"frequency_cm-1": 123, "symmetry": "B1", "allowed_in": "Raman and infrared", "gruneisen_parameter": 1.1, "slope_cm-1_per_GPa": 0.9, "kinetic_energy_and_motion": "O 65%, B 19%, Hg 16%"}, {"frequency_cm-1": 133, "symmetry": "A2", "allowed_in": "Raman", "gruneisen_parameter": 1.4, "slope_cm-1_per_GPa": 1.3, "kinetic_energy_and_motion": "O 70%, B 23%"}, {"frequency_cm-1": 226, "symmetry": "A2", "allowed_in": "Raman", "gruneisen_parameter": 0.93, "slope_cm-1_per_GPa": 1.5, "kinetic_energy_and_motion": "O 91%"}, {"frequency_cm-1": 243, "symmetry": "B1", "allowed_in": "Raman and infrared", "gruneisen_parameter": 1.01, "slope_cm-1_per_GPa": 1.7, "kinetic_energy_and_motion": "O 95%"}, {"frequency_cm-1": 256, "symmetry": "B2", "allowed_in": "Raman and infrared", "gruneisen_parameter": 0.96, "slope_cm-1_per_GPa": 1.7, "kinetic_energy_and_motion": "O 96%"}, {"frequency_cm-1": 264, "symmetry": "A1", "allowed_in": "Raman and infrared", "gruneisen_parameter": 1.36, "slope_cm-1_per_GPa": 2.5, "kinetic_energy_and_motion": "O 93%"}, {"frequency_cm-1": 286, "symmetry": "B2", "allowed_in": "Raman and infrared", "gruneisen_parameter": 0.7, "slope_cm-1_per_GPa": 1.4, "kinetic_energy_and_motion": "O 82%, B 18%"}, {"frequency_cm-1": 292, "symmetry": "A1", "allowed_in": "Raman and infrared", "gruneisen_parameter": 0.06, "slope_cm-1_per_GPa": 0.1, "kinetic_energy_and_motion": "O 85%"}, {"frequency_cm-1": 301, "symmetry": "B2", "allowed_in": "Raman and infrared", "gruneisen_parameter": 0.88, "slope_cm-1_per_GPa": 1.8, "kinetic_energy_and_motion": "O 79%, B 20%"}, {"frequency_cm-1": 313, "symmetry": "A2", "allowed_in": "Raman", "gruneisen_parameter": 0.15, "slope_cm-1_per_GPa": 0.3, "kinetic_energy_and_motion": "O 90%"}, {"frequency_cm-1": 357, "symmetry": "A1", "allowed_in": "Raman and infrared", "gruneisen_parameter": 0.75, "slope_cm-1_per_GPa": 1.9, "kinetic_energy_and_motion": "O 91%"}, {"frequency_cm-1": 409, "symmetry": "A2", "allowed_in": "Raman", "gruneisen_parameter": 0.42, "slope_cm-1_per_GPa": 1.2, "kinetic_energy_and_motion": "O 90%"}, {"frequency_cm-1": 444, "symmetry": "A1", "allowed_in": "Raman and infrared", "gruneisen_parameter": 0.78, "slope_cm-1_per_GPa": 2.4, "kinetic_energy_and_motion": "O 97%"}, {"frequency_cm-1": 448, "symmetry": "B1", "allowed_in": "Raman and infrared", "gruneisen_parameter": 0.73, "slope_cm-1_per_GPa": 2.3, "kinetic_energy_and_motion": "O 79%, B 21%"}, {"frequency_cm-1": 459, "symmetry": "B2", "allowed_in": "Raman and infrared", "gruneisen_parameter": 0.98, "slope_cm-1_per_GPa": 3.1, "kinetic_energy_and_motion": "O 87%"}, {"frequency_cm-1": 489, "symmetry": "A1", "allowed_in": "Raman and infrared", "gruneisen_parameter": 0.7, "slope_cm-1_per_GPa": 2.4, "kinetic_energy_and_motion": "O 86%"}, {"frequency_cm-1": 491, "symmetry": "A2", "allowed_in": "Raman", "gruneisen_parameter": 0.78, "slope_cm-1_per_GPa": 2.7, "kinetic_energy_and_motion": "O 62%, B 38%"}, {"frequency_cm-1": 499, "symmetry": "B1", "allowed_in": "Raman and infrared", "gruneisen_parameter": 0.59, "slope_cm-1_per_GPa": 2.1, "kinetic_energy_and_motion": "O 94%"}, {"frequency_cm-1": 505, "symmetry": "B2", "allowed_in": "Raman and infrared", "gruneisen_parameter": 0.66, "slope_cm-1_per_GPa": 2.3, "kinetic_energy_and_motion": "O 95%"}, {"frequency_cm-1": 530, "symmetry": "A2", "allowed_in": "Raman", "gruneisen_parameter": 0.56, "slope_cm-1_per_GPa": 2.1, "kinetic_energy_and_motion": "O 70%, B 30%"}, {"frequency_cm-1": 555, "symmetry": "B2", "allowed_in": "Raman and infrared", "gruneisen_parameter": 0.88, "slope_cm-1_per_GPa": 3.4, "kinetic_energy_and_motion": "O 95%"}, {"frequency_cm-1": 572, "symmetry": "A1", "allowed_in": "Raman and infrared", "gruneisen_parameter": 0.56, "slope_cm-1_per_GPa": 2.2, "kinetic_energy_and_motion": "O 76%, B 24%"}, {"frequency_cm-1": 593, "symmetry": "B1", "allowed_in": "Raman and infrared", "gruneisen_parameter": 0.54, "slope_cm-1_per_GPa": 2.2, "kinetic_energy_and_motion": "O 90%"}, {"frequency_cm-1": 611, "symmetry": "A2", "allowed_in": "Raman", "gruneisen_parameter": 0.45, "slope_cm-1_per_GPa": 1.9, "kinetic_energy_and_motion": "O 67%, B 33%"}, {"frequency_cm-1": 619, "symmetry": "B2", "allowed_in": "Raman and infrared", "gruneisen_parameter": 0.55, "slope_cm-1_per_GPa": 2.4, "kinetic_energy_and_motion": "O 89%"}, {"frequency_cm-1": 631, "symmetry": "A1", "allowed_in": "Raman and infrared", "gruneisen_parameter": 0.8, "slope_cm-1_per_GPa": 3.5, "kinetic_energy_and_motion": "O 82%, B 18%"}, {"frequency_cm-1": 644, "symmetry": "B1", "allowed_in": "Raman and infrared", "gruneisen_parameter": 0.91, "slope_cm-1_per_GPa": 4.1, "kinetic_energy_and_motion": "B 64%, O 36%"}, {"frequency_cm-1": 655, "symmetry": "A1", "allowed_in": "Raman and infrared", "gruneisen_parameter": 0.69, "slope_cm-1_per_GPa": 3.1, "kinetic_energy_and_motion": "O 59%, B 41%"}, {"frequency_cm-1": 662, "symmetry": "B1", "allowed_in": "Raman and infrared", "gruneisen_parameter": 0.59, "slope_cm-1_per_GPa": 2.7, "kinetic_energy_and_motion": "O 63%, B 37%"}, {"frequency_cm-1": 664, "symmetry": "A2", "allowed_in": "Raman", "gruneisen_parameter": 0.9, "slope_cm-1_per_GPa": 4.2, "kinetic_energy_and_motion": "B 59%, O 41%"}, {"frequency_cm-1": 732, "symmetry": "A1", "allowed_in": "Raman and infrared", "gruneisen_parameter": 0.87, "slope_cm-1_per_GPa": 4.4, "kinetic_energy_and_motion": "B 63%, O 37%; stretches B–O"}, {"frequency_cm-1": 739, "symmetry": "A2", "allowed_in": "Raman", "gruneisen_parameter": 0.66, "slope_cm-1_per_GPa": 3.4, "kinetic_energy_and_motion": "O 67%, B 33%"}, {"frequency_cm-1": 739, "symmetry": "B2", "allowed_in": "Raman and infrared", "gruneisen_parameter": 0.83, "slope_cm-1_per_GPa": 4.3, "kinetic_energy_and_motion": "B 55%, O 45%"}, {"frequency_cm-1": 772, "symmetry": "A2", "allowed_in": "Raman", "gruneisen_parameter": 1.45, "slope_cm-1_per_GPa": 7.8, "kinetic_energy_and_motion": "O 56%, B 44%; stretches B–O"}, {"frequency_cm-1": 773, "symmetry": "A1", "allowed_in": "Raman and infrared", "gruneisen_parameter": 1.39, "slope_cm-1_per_GPa": 7.5, "kinetic_energy_and_motion": "O 57%, B 43%; stretches B–O"}, {"frequency_cm-1": 802, "symmetry": "B1", "allowed_in": "Raman and infrared", "gruneisen_parameter": 0.65, "slope_cm-1_per_GPa": 3.6, "kinetic_energy_and_motion": "O 73%, B 27%"}, {"frequency_cm-1": 808, "symmetry": "B2", "allowed_in": "Raman and infrared", "gruneisen_parameter": 0.59, "slope_cm-1_per_GPa": 3.3, "kinetic_energy_and_motion": "O 68%, B 32%"}, {"frequency_cm-1": 816, "symmetry": "A2", "allowed_in": "Raman", "gruneisen_parameter": 0.7, "slope_cm-1_per_GPa": 4.0, "kinetic_energy_and_motion": "O 83%, B 17%; stretches B–O"}, {"frequency_cm-1": 820, "symmetry": "B1", "allowed_in": "Raman and infrared", "gruneisen_parameter": 1.21, "slope_cm-1_per_GPa": 6.9, "kinetic_energy_and_motion": "O 62%, B 38%; stretches B–O"}, {"frequency_cm-1": 824, "symmetry": "A1", "allowed_in": "Raman and infrared", "gruneisen_parameter": 0.63, "slope_cm-1_per_GPa": 3.6, "kinetic_energy_and_motion": "O 86%"}, {"frequency_cm-1": 833, "symmetry": "B2", "allowed_in": "Raman and infrared", "gruneisen_parameter": 1.12, "slope_cm-1_per_GPa": 6.5, "kinetic_energy_and_motion": "O 79%, B 21%; stretches B–O"}, {"frequency_cm-1": 893, "symmetry": "B1", "allowed_in": "Raman and infrared", "gruneisen_parameter": 0.61, "slope_cm-1_per_GPa": 3.8, "kinetic_energy_and_motion": "O 62%, B 38%; stretches B–O"}, {"frequency_cm-1": 895, "symmetry": "A1", "allowed_in": "Raman and infrared", "gruneisen_parameter": 0.81, "slope_cm-1_per_GPa": 5.0, "kinetic_energy_and_motion": "O 54%, B 46%; stretches B–O"}, {"frequency_cm-1": 904, "symmetry": "B2", "allowed_in": "Raman and infrared", "gruneisen_parameter": 0.87, "slope_cm-1_per_GPa": 5.5, "kinetic_energy_and_motion": "O 69%, B 31%; stretches B–O"}, {"frequency_cm-1": 914, "symmetry": "B1", "allowed_in": "Raman and infrared", "gruneisen_parameter": 0.55, "slope_cm-1_per_GPa": 3.5, "kinetic_energy_and_motion": "B 69%, O 31%; stretches B–O"}, {"frequency_cm-1": 928, "symmetry": "A2", "allowed_in": "Raman", "gruneisen_parameter": 0.57, "slope_cm-1_per_GPa": 3.7, "kinetic_energy_and_motion": "B 63%, O 37%; stretches B–O"}, {"frequency_cm-1": 943, "symmetry": "B2", "allowed_in": "Raman and infrared", "gruneisen_parameter": 0.54, "slope_cm-1_per_GPa": 3.5, "kinetic_energy_and_motion": "B 67%, O 33%; stretches B–O"}, {"frequency_cm-1": 973, "symmetry": "B2", "allowed_in": "Raman and infrared", "gruneisen_parameter": 0.65, "slope_cm-1_per_GPa": 4.4, "kinetic_energy_and_motion": "B 88%; stretches B–O"}, {"frequency_cm-1": 983, "symmetry": "B1", "allowed_in": "Raman and infrared", "gruneisen_parameter": 0.54, "slope_cm-1_per_GPa": 3.7, "kinetic_energy_and_motion": "B 81%, O 19%; stretches B–O"}, {"frequency_cm-1": 985, "symmetry": "A2", "allowed_in": "Raman", "gruneisen_parameter": 0.49, "slope_cm-1_per_GPa": 3.3, "kinetic_energy_and_motion": "B 79%, O 21%; stretches B–O"}, {"frequency_cm-1": 989, "symmetry": "A1", "allowed_in": "Raman and infrared", "gruneisen_parameter": 0.47, "slope_cm-1_per_GPa": 3.2, "kinetic_energy_and_motion": "B 68%, O 32%; stretches B–O"}, {"frequency_cm-1": 1021, "symmetry": "A1", "allowed_in": "Raman and infrared", "gruneisen_parameter": 0.69, "slope_cm-1_per_GPa": 4.9, "kinetic_energy_and_motion": "B 86%; stretches B–O"}, {"frequency_cm-1": 1029, "symmetry": "A2", "allowed_in": "Raman", "gruneisen_parameter": 0.51, "slope_cm-1_per_GPa": 3.7, "kinetic_energy_and_motion": "B 53%, O 47%; stretches B–O"}, {"frequency_cm-1": 1036, "symmetry": "B1", "allowed_in": "Raman and infrared", "gruneisen_parameter": 0.74, "slope_cm-1_per_GPa": 5.4, "kinetic_energy_and_motion": "B 55%, O 45%; stretches B–O"}, {"frequency_cm-1": 1047, "symmetry": "B2", "allowed_in": "Raman and infrared", "gruneisen_parameter": 0.67, "slope_cm-1_per_GPa": 4.9, "kinetic_energy_and_motion": "B 61%, O 39%; stretches B–O"}, {"frequency_cm-1": 1049, "symmetry": "B2", "allowed_in": "Raman and infrared", "gruneisen_parameter": 0.45, "slope_cm-1_per_GPa": 3.3, "kinetic_energy_and_motion": "B 76%, O 24%; stretches B–O"}, {"frequency_cm-1": 1054, "symmetry": "B1", "allowed_in": "Raman and infrared", "gruneisen_parameter": 0.57, "slope_cm-1_per_GPa": 4.2, "kinetic_energy_and_motion": "O 54%, B 46%; stretches B–O"}, {"frequency_cm-1": 1065, "symmetry": "A1", "allowed_in": "Raman and infrared", "gruneisen_parameter": 0.59, "slope_cm-1_per_GPa": 4.4, "kinetic_energy_and_motion": "B 72%, O 28%; stretches B–O"}, {"frequency_cm-1": 1079, "symmetry": "A2", "allowed_in": "Raman", "gruneisen_parameter": 0.48, "slope_cm-1_per_GPa": 3.6, "kinetic_energy_and_motion": "O 55%, B 45%; stretches B–O"}, {"frequency_cm-1": 1140, "symmetry": "A1", "allowed_in": "Raman and infrared", "gruneisen_parameter": 0.46, "slope_cm-1_per_GPa": 3.6, "kinetic_energy_and_motion": "B 52%, O 48%; stretches B–O"}, {"frequency_cm-1": 1167, "symmetry": "A2", "allowed_in": "Raman", "gruneisen_parameter": 0.77, "slope_cm-1_per_GPa": 6.2, "kinetic_energy_and_motion": "B 53%, O 47%; stretches B–O"}, {"frequency_cm-1": 1175, "symmetry": "B1", "allowed_in": "Raman and infrared", "gruneisen_parameter": 0.48, "slope_cm-1_per_GPa": 4.0, "kinetic_energy_and_motion": "B 56%, O 44%; stretches B–O"}, {"frequency_cm-1": 1309, "symmetry": "B2", "allowed_in": "Raman and infrared", "gruneisen_parameter": 0.47, "slope_cm-1_per_GPa": 4.2, "kinetic_energy_and_motion": "B 67%, O 33%; stretches B–O"}], "bulk_modulus_GPa": 143, "percent_change_of_axes_for_1_percent_of_volume": {"a": 0.37, "b": 0.34, "c": 0.28}}, "ground_state": {"method": "r²SCAN", "program": "dft", "energy_above_hull_meV_per_atom": 34, "magnetic_order": "none"}, "notes_on_the_results": {"notes": ["A separate calculation of its harmonic spectrum, by frozen waves, found no imaginary mode at its own wavevectors.", "The remaining notes are on the crystal's structure and ground state.", "The crystal lies 34 meV per atom above another structure of this formula, one from the Materials Project in space group Pbca."]}, "run_times": {"this_property": ["r²SCAN relaxation in a fixed cell, 6 runs (24 atoms, 196 k-points): from 13 s (2 steps) to 26 s (5 steps) on 16 vCPUs (AMD EPYC), summing to 2.2 min.", "r²SCAN DFPT Γ-point phonons with their ground state, 3 runs (24 atoms, 80 k-points): 48 to 83 s each on 16 vCPUs (Intel Xeon), summing to 3.3 min.", "Together these used 87 vCPU-minutes."]}}